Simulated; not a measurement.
{"formula": "WB4", "space_group": "P6_3/mmc", "property": "relaxed structure and ground state", "method": {"name": "RPBE", "program": "dft", "in_general": "The crystal is relaxed with density functional theory in a plane-wave PAW code, using RPBE, a GGA functional, with spin. DFT starts from a learned potential's guess (PET-MAD or PET-OMat) where that lies near the starting structure, and from the starting structure too where the guess goes far. A few collinear magnetic orders are tried wherever a moment survives, and the relaxation keeps the starting symmetry unless such an order lowers it. All this is at 0 K, for perfectly ordered crystals, without zero-point energy, spin–orbit coupling, a Hubbard U or long-range dispersion forces.", "caveats": ["Two compounds called WB₄ have this group. This is the stoichiometric one, made under high pressure, and a model of the usual one, which is about WB₄.₂, is calculated apart."]}, "values": {"volume_Å3_per_atom": 8.44, "density_g_per_cm3": 8.93, "formation_energy_eV_per_atom": -0.232, "band_gap_eV": 0.0, "magnetic_order": "none"}, "structure": {"cell": {"a": 2.971, "c": 11.042}, "sites": [["W", "2c", "1/3", "2/3", 0.25], ["B", "4f", "1/3", "2/3", 0.0459], ["B", "4f", "1/3", "2/3", 0.6111]], "relaxed_in": "RPBE", "starting_structure": "a calculated one from the Open Quantum Materials Database", "before_relaxation": {"space_group": "P6_3/mmc", "cell": {"a": 2.951, "c": 10.999}, "sites": [["W", "2c", "1/3", "2/3", 0.25], ["B", "4f", "1/3", "2/3", 0.0454], ["B", "4f", "1/3", "2/3", 0.6109]]}}, "notes_on_the_results": {"notes": ["Relaxed WB₄: space group P6_3/mmc, 10 atoms in the primitive cell, 8.44 Å³ per atom, 8.93 g/cm³", "Neighbours: W has 8 B (2 at 2.25 and 6 at 2.30 Å) and 6 W at 2.97 Å. B1 has 7 B (1 at 1.73, 3 at 1.86 and 3 at 1.99 Å) and 1 W at 2.25 Å. B2 has 4 B (1 at 1.73 and 3 at 1.86 Å) and 3 W at 2.30 Å.", "Formation energy: −0.232 eV per atom, from bcc W (space group Im-3m) and α-rhombohedral B (space group R-3m).", "Magnetism: no moments survive from a start with parallel spins.", "Band gap (RPBE): none, so it is a metal. Its electrons could fill whole bands, but these overlap the next by at least 0.83 eV. The density of states at the Fermi level, averaged over about 0.1 eV, is 0.10 per eV per atom."]}, "run_times": {"this_calculation": ["The learned potential PET-MAD, first guess at the structure, which DFT may not use (10 atoms): 15 s on 4 vCPUs (AMD EPYC).", "RPBE single point, 4 runs (10 atoms): from 5 s (192 k-points, spin-polarised) to 7 s (576 k-points, spin-polarised, light settings) on 4 vCPUs, summing to 24 s.", "RPBE relaxation (10 atoms, 676 k-points, 8 steps): 10 s on 4 vCPUs (AMD EPYC).", "RPBE single point with band energies (10 atoms, 676 k-points, bands at 216 k-points): 8 s on 4 vCPUs (AMD EPYC).", "Together these used 3.8 vCPU-minutes."]}}